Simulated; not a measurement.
{"formula": "Li3In2(PO4)3", "space_group": "R-3", "property": "elastic stiffness", "method": {"name": "r²SCAN, from the stresses under strains of about 1% with the atoms relaxed, at 0 K", "program": "dft", "known_error": "In our tests of r²SCAN on semiconductors and insulators without moments, the bulk modulus was typically 6% from the measured one (167 crystals), and the shear modulus 4%, mostly too high (57)."}, "notes": ["The constants are the independent ones, in Voigt's notation, with x along a and y in the plane of a and b.", "The first three moduli are a polycrystal's, as Hill's means of Reuss's and Voigt's bounds, and they give the sound speeds and the Debye temperature. The hydrostatic bulk modulus is a single crystal's, in the limit of zero pressure. The minimum conductivity is Cahill's estimate of what vibrations alone would carry in the same solid fully disordered, at high temperature, and isn't the crystal's.", "An elastically stable crystal can still have unstable vibrations.", "The remaining notes are on the crystal's structure and ground state.", "The gap in r²SCAN is typically 20 to 30% too narrow, by our tests."], "structure": {"cell": {"a": 8.535, "c": 23.322}, "sites": [["Li", "18f", 0.0193, 0.3781, 0.2137], ["In", "6c", 0, 0, 0.1544], ["In", "6c", 0, 0, 0.3539], ["P", "18f", 0.0007, 0.7033, 0.2489], ["O", "18f", 0.0051, 0.7988, 0.3033], ["O", "18f", 0.0652, 0.8388, 0.5878], ["O", "18f", 0.0783, 0.5684, 0.8654], ["O", "18f", 0.0931, 0.5645, 0.563]], "relaxed_in": "r²SCAN", "starting_structure": "a calculated one from the Materials Project"}, "values": {"bulk_modulus_GPa": 94.6, "shear_modulus_GPa": 46.6, "young_modulus_GPa": 120, "poisson_ratio": 0.29, "elastically_stable": true, "elastic_constants_GPa": {"C11": 163, "C12": 65.9, "C13": 68.5, "C33": 126, "C44": 53.6, "C14": -4.4, "C15": 6.6}, "density_g_per_cm3": 3.63, "hydrostatic_bulk_modulus_GPa": 94.0, "bulk_modulus_bounds_GPa": [94.0, 95.3], "shear_modulus_bounds_GPa": [45.5, 47.7], "universal_anisotropy_index": 0.26, "bulk_over_shear_modulus": 2.03, "young_moduli_along_x_y_z_GPa": [117, 117, 84.9], "linear_compressibilities_along_x_y_z_per_TPa": [2.95, 2.95, 4.73], "longitudinal_sound_speed_km_per_s": 6.58, "transverse_sound_speed_km_per_s": 3.59, "mean_sound_speed_km_per_s": 4.0, "debye_temperature_K": 516, "minimum_lattice_thermal_conductivity_W_per_m_K": 1.4}, "measured": ["Measured: density 3.72 g/cm³ (hexagonal low-temperature modification, single crystal, calculated from lattice parameters)."], "ground_state": {"method": "r²SCAN", "program": "dft", "energy_above_hull_meV_per_atom": 8, "magnetic_order": "none"}, "run_times": {"this_property": ["r²SCAN relaxation in a fixed cell for the elastic constants, 5 runs (40 atoms, 50 k-points): from 15 s (1 step) to 43 s (6 steps) on 16 vCPUs (AMD EPYC), summing to 2.9 min."]}}